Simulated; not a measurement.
{"formula": "Zn3InAlSe6", "space_group": "R3", "property": "spin–orbit splittings at the band edges", "method": {"name": "r²SCAN with spin–orbit coupling", "program": "dft", "known_error": "In our tests on 11 semiconductors with no atom heavier than tellurium, r²SCAN's split-off energies were typically 5% under the measured ones (in Carrier and Wei, arXiv:cond-mat/0403409), while its gaps are usually too narrow, and its spin splittings have had only one test against measurement (Sakano et al., arXiv:1205.3005)."}, "notes": ["The bands, and so the gap, were made self-consistent with spin–orbit coupling, with no atom moved.", "Coordinates of k are in the reciprocal axes of the conventional cell.", "The remaining notes are on the crystal's structure and ground state.", "The gap in r²SCAN+rVV10 is typically 20 to 30% too narrow, by our tests."], "values": {"r²SCAN_gap_without_the_coupling_eV": 1.89, "r²SCAN_gap_with_the_coupling_eV": 1.81, "valence_top_at": "near k = (0.03, 0.03, 0)", "conduction_bottom_at": "Γ", "valence_split_off_energy_eV": 0.35, "valence_spin_splitting_meV": 21, "valence_spin_splitting_coefficient_α_eV_Å": 0.3, "conduction_spin_splitting_meV": 0, "conduction_spin_splitting_coefficient_α_eV_Å": "under 0.05"}, "structure": {"cell": {"a": 6.89, "c": 19.522}, "sites": [["Zn", "9b", 0.0061, 0.3109, 0], ["In", "3a", 0, 0, 0.5004], ["Al", "3a", 0, 0, 0.1647], ["Se", "3a", 0, 0, 0.2904], ["Se", "3a", 0, 0, 0.6331], ["Se", "3a", 0, 0, 0.9451], ["Se", "9b", 0.0075, 0.3601, 0.4586]], "relaxed_in": "r²SCAN+rVV10", "starting_structure": "a calculated one, made by putting other elements into a structure from the Materials Project or the Crystallography Open Database and relaxing it with the learned potential PET-OMat"}, "ground_state": {"method": "r²SCAN+rVV10", "program": "dft", "energy_above_hull_meV_per_atom": 20, "magnetic_order": "none"}, "notes_on_the_results": {"notes": ["Without the coupling, the valence edge at Γ has three levels within 158 meV. With it, the second pair of levels there lies 107 meV lower than the first, and the third 421 meV lower. That fits one threefold level which the crystal field has split, with a split-off energy of 348 meV, though the levels' orbitals weren't examined.", "Without the coupling, the conduction edge isn't a threefold level that lies clear of the other bands, so it gets no split-off energy.", "Spins at the valence edge: the band's two branches lie 21 meV apart. The edge lies 0.051 Å⁻¹ from Γ, where time reversal makes them meet, and 6.1 meV higher than the band there. Near Γ they part by 2αk, with a linear coefficient α of 0.30 eV Å across [0 0 1] and next to nothing along it. The spins circle round the point at right angles to k, in Rashba's pattern. Their component along any one axis makes up at most 50% of their squared length, with each direction of k weighted by its splitting squared. Rashba's pattern makes up 98% of the spins' squared length, with the same weights.", "Spins at the conduction edge: the band's two branches lie within 1 meV of each other. Near Γ they have no splitting that is linear in k, or one with a coefficient under 0.05 eV Å. The fit gives about 0.030, which is too small to be resolved here."]}, "run_times": {"this_property": ["r²SCAN single point, 2 runs (11 atoms): 14 s (50 k-points) and 25 s (196 k-points) on 4 vCPUs (AMD EPYC).", "r²SCAN single point with band energies, 3 runs (11 atoms, 50 k-points): from 12 s (bands at 3 k-points) to 21 s (bands at 40 k-points) on 4 vCPUs (AMD EPYC), summing to 50 s.", "r²SCAN+SOC single point with band energies (11 atoms, 50 k-points, with a search for the band edges over many further k-points): 40 s on 16 vCPUs (AMD EPYC).", "Together these used 17 vCPU-minutes."]}}